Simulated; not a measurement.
{"formula": "Ni(VO)2(PO4)2", "space_group": "P2_1/c", "property": "band gap and magnetic moments under pressure", "method": {"name": "r²SCAN+U (U = 2.4 eV on Ni and 1 eV on V), from cells of slightly less and more volume with the shape and atoms relaxed, at 0 K", "program": "dft", "known_error": "In our tests of r²SCAN on nine mostly stiff crystals without moments, the gap's dE/d ln V was on average 1.0 eV from the measured one and its dE/dP 7 meV per GPa, though a soft crystal's error per GPa can be many times that, and those tests say nothing of a magnet's slopes."}, "notes": ["The remaining notes are on the crystal's structure and ground state.", "In our tests on oxides, the gap in r²SCAN with a U missed measured ones by 0.5 eV on average, and was about as often too wide as too narrow.", "r²SCAN+U can choose the wrong magnetic order, or give one to a crystal that really has none."], "structure": {"cell": {"a": 6.331, "b": 7.277, "c": 7.358, "beta": 89.92}, "sites": [["Ni", "2a", 0, 0, 0], ["V", "4e", 0.2568, 0.22, 0.3298], ["P", "4e", 0.2516, 0.6232, 0.127], ["O", "4e", 0.0585, 0.7469, 0.6211], ["O", "4e", 0.2224, 0.0042, 0.794], ["O", "4e", 0.2287, 0.1596, 0.1141], ["O", "4e", 0.2615, 0.5088, 0.9542], ["O", "4e", 0.4454, 0.7458, 0.1467]], "relaxed_in": "r²SCAN+U (U = 2.4 eV on Ni and 1 eV on V)", "starting_structure": "a calculated one from the Materials Project"}, "values": {"gap_slope_with_pressure_meV_per_GPa": -21.2, "gap_slope_with_log_volume_eV": 2.19, "least_direct_gap_slope_with_log_volume_eV": 2.14, "log_moment_slope_with_log_volume": 0.15, "hydrostatic_bulk_modulus_GPa": 103}, "ground_state": {"method": "r²SCAN+U", "program": "dft", "energy_above_hull_meV_per_atom": 0, "band_gap_eV": 1.76, "magnetic_order": "antiferromagnetic"}, "notes_on_the_results": {"notes": ["With 2% less and more volume (steps of 0.02 in ln V), and the shape and atoms relaxed, in the same magnetic order, the pressure changes by +2.21 and −1.91 GPa, which is a bulk modulus of 103 GPa. Each 1% of volume changes a by 0.15%, b by 0.28% and c by 0.57%, and the angles too.", "The r²SCAN+U gap changes by −45 meV when squeezed and by +43 meV when stretched, so dE/d ln V is 2.19 eV and dE/dP is −21.2 meV per GPa.", "The least direct gap changes by −44 meV when squeezed and by +42 meV when stretched, so its dE/d ln V is 2.14 eV and its dE/dP is −20.8 meV per GPa.", "The integral of the spin density's size, which is 0.30 μB per atom, changes by −0.31% when squeezed and by +0.28% when stretched, so d ln m/d ln V is 0.15."]}, "run_times": {"this_property": ["r²SCAN+U relaxation in a fixed cell, 9 runs (60 atoms, 60 k-points, spin-polarised): from 78 s (2 steps) to 3.3 min (7 steps) on 16 vCPUs (AMD EPYC), summing to 20 min.", "r²SCAN+U single point with band energies, 3 runs (60 atoms, 60 k-points, bands at 42 k-points, spin-polarised): 75 s to 2.2 min each on 16 vCPUs (AMD EPYC), summing to 4.8 min.", "Together these used 6.5 vCPU-hours."]}}